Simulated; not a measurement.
{"formula": "Cu2Mg(PO4)2", "space_group": "P1", "property": "altermagnetism and spin splitting", "method": {"name": "r²SCAN+U (U = 3 eV on Cu)", "program": "dft", "known_error": "Its classing of a given order agreed with a second analysis for all 137 antiferromagnets in our tests, so it is as sure as the calculated order and structure."}, "notes": ["The remaining notes are on the crystal's structure and ground state.", "In our tests on ten oxides and oxychlorides of divalent Cu, the gap in r²SCAN with a U missed measured ones by 0.4 eV on average, and was from 1.0 too narrow to 0.4 too wide.", "r²SCAN+U can choose the wrong magnetic order, or give one to a crystal that really has none."], "values": {"is_altermagnet": false, "largest_spin_moment_within_a_sphere_μB": 0.76}, "structure": {"cell": {"a": 4.847, "b": 5.269, "c": 6.296, "alpha": 71.87, "beta": 87.07, "gamma": 68.68}, "sites": [["Cu", "1a", 0, 0, 0], ["Cu", "1a", 0.2823, 0.2273, 0.3097], ["Mg", "1a", 0.5661, 0.4753, 0.622], ["P", "1a", 0.6423, 0.5784, 0.0908], ["P", "1a", 0.9233, 0.8716, 0.5384], ["O", "1a", 0.0469, 0.0015, 0.3123], ["O", "1a", 0.132, 0.5687, 0.6522], ["O", "1a", 0.4336, 0.8825, 0.9731], ["O", "1a", 0.5182, 0.449, 0.3139], ["O", "1a", 0.6139, 0.87, 0.4871], ["O", "1a", 0.67, 0.382, 0.9461], ["O", "1a", 0.8935, 0.0722, 0.6808], ["O", "1a", 0.9507, 0.579, 0.1435]], "relaxed_in": "r²SCAN+U (U = 3 eV on Cu)", "starting_structure": "a calculated one from the Materials Project"}, "ground_state": {"method": "r²SCAN+U", "program": "dft", "energy_above_hull_meV_per_atom": 0, "magnetic_order": "antiferromagnetic"}, "notes_on_the_results": {"notes": ["In the calculated order, spins are opposed in all of the Cu1–Cu2 pairs at 3.17 Å and in all at 3.68 Å. An element's sites are numbered as they come in the structure. The real crystal's pattern can be another.", "It isn't an altermagnet, since a translation takes one spin's atoms to the other's, which makes the two spins' bands the same at every k-point. None of the orders that were searched is one."]}}